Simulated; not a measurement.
{"formula": "Fr2VI6", "space_group": "R-3m", "property": "magnetic ground state among collinear orders", "method": {"name": "r²SCAN+U+rVV10 (U = 1 eV on V)", "program": "dft", "known_error": "On oxides and halides with a U in our tests, it told rightly whether a magnet has a net moment or is an antiferromagnet in 158 of 184, missed measured ordered moments by 0.3 μB on average, and gave an order to 10 of 11 that really have none."}, "notes": ["The moments are spins alone, and a site's is that within a sphere whose radius is about 0.4 of its atom's shortest bond.", "The values with spin–orbit coupling rest on a further run, with no atom moved and the spins started along c. All the others leave it out.", "The polarisation is averaged over about 0.1 eV.", "Moments that are too large can reverse the polarisation's sign, as they do in iron.", "Nearly all the compounds of Fr from which the hull is built are copies of like elements' compounds, so a missing competing phase is likelier than usual.", "With a U, an order of the d orbitals can distort a crystal far more than it really does."], "caution": "Some of these results are doubtful; see the notes after them.", "structure": {"cell": {"a": 8.103, "c": 19.728}, "sites": [["Fr", "6c", 0, 0, 0.2494], ["V", "3a", 0, 0, 0], ["I", "18h", 0.162, 0.838, 0.0806]], "relaxed_in": "r²SCAN+U+rVV10 (U = 1 eV on V)", "starting_structure": "a guess, made by putting other elements into another crystal's structure, with its cell estimated from like compounds, by learned potentials and a fit to DFT's volumes"}, "values": {"magnetic_order": "ferromagnetic", "kind_of_order_is_decided_in_this_method": false, "net_moment_μB_per_formula_unit": 1.33, "magnetisation_T": 0.042, "site_moments_μB": {"V": 1.98, "I": -0.09}, "spin_polarisation_at_fermi_level_percent": 55, "with_spin_orbit": {"sizes_of_spin_moments_μB": {"V": 1.98}, "net_spin_moment_μB_per_formula_unit": 1.95}, "without_it_on_the_same_k_points": {"sizes_of_spin_moments_μB": {"V": 1.97}, "net_spin_moment_μB_per_formula_unit": 1.39}, "list_of_orders": [{"order": "parallel spins", "energy_meV_per_magnetic_atom": 0}, {"order": "spins opposed in 1/3 of the V–V pairs at 8.07 Å", "energy_meV_per_magnetic_atom": 8.4}, {"order": "spins opposed in all of the V–V pairs at 8.07 Å", "energy_meV_per_magnetic_atom": 8.9}, {"order": "spins opposed in 5/6 of the V–V pairs at 8.07 Å", "energy_meV_per_magnetic_atom": 9.7}]}, "ground_state": {"method": "r²SCAN+U+rVV10", "program": "dft", "energy_above_hull_meV_per_atom": 54}, "notes_on_the_results": {"notes": ["By their coarse meshes of k-points, the list's energies can be several meV off.", "The crystal's structure is within 0.1 Å of space group Fm-3m.", "The crystal's relaxation began in space group Fm-3m with 9 atoms in the primitive cell, and didn't keep that symmetry.", "The magnetic order is undecided, since the lowest states are too close to rank with confidence. One of them has opposed spins and no net moment, and the values are for another.", "This is the lowest state found from eight collinear starts. The list's distances and energies, per V, are from rougher runs with fewer k-points, on the structure relaxed from parallel spins. With the full k-points, and relaxed only where that promised a gain, the best other state lies 1.4 meV per V higher. The list leaves out further states, from +15.9 up.", "The electrons with a U may settle in several states, and this is the lowest that a search found in this cell. The orbitals with a U have less symmetry than the starting structure, and the atoms were free to follow. A run that starts from free atoms' orbitals, with high parallel spins, ends instead in another metallic state. Before DFT's relaxation, which may have begun from a structure that a learned potential had relaxed, that lies 34 meV per atom above the lowest state that a search of the orbitals finds.", "It isn't a half-metal: the minority spin has a gap of 2.32 eV, but the Fermi level lies 0.08 eV below it.", "The crystal comes out as a metal with its U, which suits insulators: a U favours moments, and an order of charges or orbitals that would open a gap can be missed.", "Spin–orbit coupling takes the ground state's density of states at the Fermi level from 1.20 to 0.90 per eV per atom. So large a change may come from a sharp peak, and is then unreliable."]}}